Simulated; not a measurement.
{"series": "The size of Sb on a site of Ta in metals", "what_changes": "the host", "about": "These values are gathered from the members' own records, and the series may have further members that aren't given here. A pair of members is compared in the methods that have both. The methods disagree on it if two put it in opposite orders, each by more than any stated margin, and it's otherwise too close to tell if one is within that margin. Signs are counted likewise. A percentage is null where the mean size is within the margin. Agreement between methods doesn't show that they're right.", "quantities": [{"quantity": "the relaxation volume, in Å³", "methods_and_checks": ["Plane-wave PAW DFT, from supercells' stresses, with each method on its own lattice. On about 4×4×4 k-points the main method (PBEsol, or RPBE in Fe, Co and Ni) missed 63 measured volumes of solutes and vacancies in elemental metals by just over 25% of their mean size on average, with every clear sign right, which narrowly fails a mark that was set beforehand. It was worst in iron and for both vacancies that were checked, whose contractions came out about twice the measured ones. No compound was checked. The series' departures from straight lines depend on the k-mesh, and are unsure."], "members": [{"member": "WC-type TaN", "PBEsol": 4.7, "r²SCAN": 4.7, "RPBE": 5.4}, {"member": "rock-salt TaC", "PBEsol": 5.2, "r²SCAN": 5.3, "RPBE": 5.8}], "agreement": {"margin": 0.7, "all methods": {"on_each_member's_sign": {"agree": 2, "disagree": 0}, "on_each_pair's_order": {"agree": 0, "disagree": 0, "too_close_to_tell": 1}}, "r²SCAN against PBEsol": {"on_each_member's_sign": {"agree": 2, "disagree": 0}, "on_each_pair's_order": {"agree": 0, "disagree": 0, "too_close_to_tell": 1}, "mean_difference": 0.05, "mean_absolute_difference_as_percent_of_the_mean_size": 1.0, "mean_absolute_difference_in_changes_between_members_as_percent_of_their_mean_size": null}, "RPBE against PBEsol": {"on_each_member's_sign": {"agree": 2, "disagree": 0}, "on_each_pair's_order": {"agree": 0, "disagree": 0, "too_close_to_tell": 1}, "mean_difference": 0.65, "mean_absolute_difference_as_percent_of_the_mean_size": 13.1, "mean_absolute_difference_in_changes_between_members_as_percent_of_their_mean_size": null}}}]}